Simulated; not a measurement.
{"formula": "PaCl3", "space_group": "Cmcm", "property": "magnetic ground state among collinear orders", "method": {"name": "r²SCAN+rVV10", "program": "dft", "known_error": "On compounds of Ce, Yb and the actinides in our tests, it told rightly whether a magnet has a net moment or is an antiferromagnet in 29 of 41, and gave moments to 30 of 43 that have no magnetic order. Its competing phases and elements may have used any of our builds. Put on one zero, their energies agreed within 0.13 meV per atom in nine of ten, but about one magnetic run in fifty ended in another state."}, "notes": ["The moments are spins alone, and a site's is that within a sphere whose radius is about 0.4 of its atom's shortest bond.", "The values with spin–orbit coupling rest on a further run, with no atom moved and the spins started along c. All the others leave it out.", "Few compounds of Pa have been made, so a missing competing phase is likelier than usual.", "A partly filled 5f shell has several states in r²SCAN, and a calculation can end in one that is up to 0.1 eV per atom above the lowest, with another gap and another ranking of the magnetic orders.", "The moments on protactinium are the spins alone, without the orbital moment, which opposes the spin and is usually as large or larger. The real moments on protactinium, and their order, may be quite different, or they may vanish.", "r²SCAN puts the filled 5f levels of protactinium too high and the empty ones too low, so the real gap may be much wider than r²SCAN's, as it was by 1.5 to 2 eV in our tests of three dioxides.", "The ground state's two gaps alone don't show whether spin–orbit coupling has inverted the bands."], "caution": "Some of these results are doubtful; see the notes after them.", "structure": {"cell": {"a": 8.827, "b": 14.171, "c": 3.714}, "sites": [["Pa", "4c", 0, 0.2417, 0.25], ["Cl", "4c", 0, 0.8995, 0.25], ["Cl", "8g", 0.1868, 0.6556, 0.25]], "relaxed_in": "r²SCAN+rVV10", "starting_structure": "a calculated one from the Alexandria database"}, "values": {"magnetic_order": "antiferromagnetic", "kind_of_order_is_decided_in_this_method": true, "net_moment_μB_per_formula_unit": 0.0, "site_moments_μB": {"Pa": [1.48, -1.48]}, "with_spin_orbit": {"sizes_of_spin_moments_μB": {"Pa": 1.38}}, "without_it_on_the_same_k_points": {"sizes_of_spin_moments_μB": {"Pa": 1.48}}}, "ground_state": {"method": "r²SCAN+rVV10", "program": "dft", "energy_above_hull_meV_per_atom": 34}, "notes_on_the_results": {"notes": ["By their coarse meshes of k-points, the list's energies can be several meV off.", "The crystal lies 34 meV per atom above another structure of this formula, one built by analogy with a form of CeCl₃, in space group P6_3/m.", "Spins are parallel out to 3.71 Å, and opposed in all of the Pa–Pa pairs at 4.79 Å. The spins form alternating (100) layers, 4.4 Å apart.", "This is the lowest state found from 15 collinear starts. The list's distances and energies, per Pa, are from rougher runs with fewer k-points, on the structure relaxed from parallel spins. With the two compared states relaxed and with the full k-points, this state lies 15.6 meV per Pa below parallel spins. The list leaves out further states, from +0.2 up."]}}